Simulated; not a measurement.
{"material": "amorphous Ta₀.₉Sm₀.₁O₂.₄ on GaN", "family": "amorphous insulators on GaN and silicon carbide", "design": {"channel": "GaN", "host": "Ta", "guest": "Sm", "share": 0.1, "nitrogen": 0}, "what": "one periodic stack of amorphous Ta₀.₉Sm₀.₁O₂.₄ and GaN(0001), with two interfaces", "formula": "Ga120Sm3Ta27H18N120O81", "method": "Quenched from the melt with the learned potential PET-MAD, and partly relaxed in r²SCAN (our DFT code) with the channel's inner planes held. The barriers use this stack's line-up, HSE06 edges for the channel, and dielectric-dependent PBE0 edges for the vibrating glass. The channel is two mirrored halves, whose backs are capped with hydrogen and face each other across a gap.", "check_against_measurements": {"summary": "Barriers for holes were compared with 18 photoemission values from three groups, mostly of simple oxides on GaN. A change of insulator within one group's values was 0.63 eV off, against 1.03 eV for predicting no change, but among the metal oxides alone it was hardly better than predicting no change. Barriers for electrons failed the same check (1.6 eV off, no better than no change), and oxynitrides, the interface's own dipole and the other properties are unchecked.", "properties": {"barrier for holes": {"bar": "missed, with an error in a change of 0.63 eV, where 0.5 was allowed and predicting no change gives 1.03", "least_change_taken_as_resolved": "0.65 eV"}}, "failed": {"barrier for electrons": "an error in a change of 1.63 eV, against a bar of 0.50 and 1.60 for predicting no change"}}, "known_limit": "Against 12 measured cases on GaN and SiC, ten of this method's conduction edges were within about 0.8 eV, as often high as low. MgO's was about 3 eV too low, and that of an oxide of Al and Ti 1.5 eV too high. So a change in the barrier for electrons between insulators was no better than predicting none. Where our DFT code holds a lanthanide's 4f shell in the core, it uses pslibrary's PAW files with an added f projector. That projector was set by agreement with VASP, so a repeat in VASP isn't wholly independent.", "caveats": ["The learned potential treated Sm as Y. DFT has Sm with its 4f shell in the core, so the edges leave out any 4f levels.", "By our own rule, a cell is partly crystallised if its cations' strongest Bragg peak is over half a perfect crystal's. Glassy ones have 0.15 to 0.4 of it, and some lie between.", "The hybrid's gaps of these glasses can miss those of real films by about 2 eV either way. Silica's is 9.9 eV against a measured 8.9 (Afanas'ev and Stesmans, 2000), and MgO's barriers on GaN are 2.3 eV for holes and 0.1 for electrons, against a measured 1.2 and 2.8 (Supardan and colleagues, 2019)."], "against_photoemission": "This very pair wasn't compared. In the check's Ta₂O₅ on GaN, the insulator's conduction edge over the channel's valence edge is 0.78 eV above one group's measured value, and the barrier for holes is 0.44 eV above one group's measured value. This design may miss by another amount.", "quench_ps": 13.8, "partly_crystallised": false, "strongest_bragg_peak_of_the_cations": 0.361, "barriers_ev": {"electrons": 1.029, "holes": 1.489}, "r2scan_gap_at_one_k_point_ev": 2.05, "largest_force_left_ev_angstrom": 0.052, "structure_from_learned_potential": {"lattice_angstrom": [[9.567, 5.524, 0.0], [-9.567, 5.524, 0.0], [0.0, 0.0, 47.641]], "sites_fractional": [["Ga", 0.9915, 0.4956, 0.5904], ["Ga", 0.159, 0.8333, 0.5871], ["Ga", 0.9979, 0.0021, 0.5859], ["Ga", 0.1651, 0.3319, 0.5887], ["Ga", 0.3245, 0.6688, 0.5904], ["Ga", 0.3301, 0.1677, 0.5872], ["Ga", 0.4967, 0.5019, 0.5878], ["Ga", 0.6596, 0.8338, 0.5856], ["Ga", 0.4911, 0.9979, 0.59], ["Ga", 0.6608, 0.3305, 0.5888], ["Ga", 0.8284, 0.6672, 0.5884], ["Ga", 0.8275, 0.1638, 0.5894], ["N", 0.1558, 0.662, 0.5758], ["N", 0.3285, 0.9998, 0.5747], ["N", 0.1646, 0.1665, 0.5741], ["N", 0.329, 0.5046, 0.5759], ["N", 0.4913, 0.8331, 0.5757], ["N", 0.4982, 0.3354, 0.5747], ["N", 0.6625, 0.6668, 0.5745], ["N", 0.8291, 0.0017, 0.5742], ["N", 0.6602, 0.1624, 0.5758], ["N", 0.8274, 0.4992, 0.5763], ["N", 0.9932, 0.8323, 0.5742], ["N", 0.9966, 0.3315, 0.5765], ["Ga", 0.1651, 0.6653, 0.5348], ["Ga", 0.3333, 0.0002, 0.5342], ["Ga", 0.1669, 0.167, 0.5337], ["Ga", 0.3328, 0.5012, 0.5348], ["Ga", 0.4978, 0.8333, 0.5345], ["Ga", 0.5003, 0.3338, 0.5342], ["Ga", 0.6663, 0.6662, 0.534], ["Ga", 0.833, 0.0011, 0.5338], ["Ga", 0.6656, 0.1656, 0.5348], ["Ga", 0.8329, 0.4999, 0.5349], ["Ga", 0.9992, 0.8329, 0.5338], ["Ga", 0.9997, 0.3331, 0.5351], ["N", 0.0, 0.5, 0.521], ["N", 0.1667, 0.8333, 0.521], ["N", 0.0, 0.0, 0.521], ["N", 0.1667, 0.3333, 0.521], ["N", 0.3333, 0.6667, 0.521], ["N", 0.3333, 0.1667, 0.521], ["N", 0.5, 0.5, 0.521], ["N", 0.6667, 0.8333, 0.521], ["N", 0.5, 0.0, 0.521], ["N", 0.6667, 0.3333, 0.521], ["N", 0.8333, 0.6667, 0.521], ["N", 0.8333, 0.1667, 0.521], ["Ga", 0.0, 0.5, 0.4799], ["Ga", 0.1667, 0.8333, 0.4799], ["Ga", 0.0, 0.0, 0.4799], ["Ga", 0.1667, 0.3333, 0.4799], ["Ga", 0.3333, 0.6667, 0.4799], ["Ga", 0.3333, 0.1667, 0.4799], ["Ga", 0.5, 0.5, 0.4799], ["Ga", 0.6667, 0.8333, 0.4799], ["Ga", 0.5, 0.0, 0.4799], ["Ga", 0.6667, 0.3333, 0.4799], ["Ga", 0.8333, 0.6667, 0.4799], ["Ga", 0.8333, 0.1667, 0.4799], ["N", 0.1667, 0.6667, 0.4665], ["N", 0.3333, 1.0, 0.4665], ["N", 0.1667, 0.1667, 0.4665], ["N", 0.3333, 0.5, 0.4665], ["N", 0.5, 0.8333, 0.4665], ["N", 0.5, 0.3333, 0.4665], ["N", 0.6667, 0.6667, 0.4665], ["N", 0.8333, 1.0, 0.4665], ["N", 0.6667, 0.1667, 0.4665], ["N", 0.8333, 0.5, 0.4665], ["N", 0.0, 0.8333, 0.4665], ["N", 1.0, 0.3333, 0.4665], ["Ga", 0.1667, 0.6667, 0.4254], ["Ga", 0.3333, 1.0, 0.4254], ["Ga", 0.1667, 0.1667, 0.4254], ["Ga", 0.3333, 0.5, 0.4254], ["Ga", 0.5, 0.8333, 0.4254], ["Ga", 0.5, 0.3333, 0.4254], ["Ga", 0.6667, 0.6667, 0.4254], ["Ga", 0.8333, 1.0, 0.4254], ["Ga", 0.6667, 0.1667, 0.4254], ["Ga", 0.8333, 0.5, 0.4254], ["Ga", 0.0, 0.8333, 0.4254], ["Ga", 1.0, 0.3333, 0.4254], ["N", 0.0, 0.5, 0.412], ["N", 0.1667, 0.8333, 0.412], ["N", 0.0, 0.0, 0.412], ["N", 0.1667, 0.3333, 0.412], ["N", 0.3333, 0.6667, 0.412], ["N", 0.3333, 0.1667, 0.412], ["N", 0.5, 0.5, 0.412], ["N", 0.6667, 0.8333, 0.412], ["N", 0.5, 0.0, 0.412], ["N", 0.6667, 0.3333, 0.412], ["N", 0.8333, 0.6667, 0.412], ["N", 0.8333, 0.1667, 0.412], ["Ga", 0.0, 0.5, 0.3709], ["Ga", 0.1667, 0.8333, 0.3709], ["Ga", 0.0, 0.0, 0.3709], ["Ga", 0.1667, 0.3333, 0.3709], ["Ga", 0.3333, 0.6667, 0.3709], ["Ga", 0.3333, 0.1667, 0.3709], ["Ga", 0.5, 0.5, 0.3709], ["Ga", 0.6667, 0.8333, 0.3709], ["Ga", 0.5, 0.0, 0.3709], ["Ga", 0.6667, 0.3333, 0.3709], ["Ga", 0.8333, 0.6667, 0.3709], ["Ga", 0.8333, 0.1667, 0.3709], ["N", 0.1667, 0.6667, 0.3574], ["N", 0.3333, 1.0, 0.3574], ["N", 0.1667, 0.1667, 0.3574], ["N", 0.3333, 0.5, 0.3574], ["N", 0.5, 0.8333, 0.3574], ["N", 0.5, 0.3333, 0.3574], ["N", 0.6667, 0.6667, 0.3574], ["N", 0.8333, 1.0, 0.3574], ["N", 0.6667, 0.1667, 0.3574], ["N", 0.8333, 0.5, 0.3574], ["N", 0.0, 0.8333, 0.3574], ["N", 1.0, 0.3333, 0.3574], ["H", 0.3333, 1.0, 0.336], ["H", 0.1667, 0.1667, 0.336], ["H", 0.3333, 0.5, 0.336], ["H", 0.5, 0.8333, 0.336], ["H", 0.6667, 0.6667, 0.336], ["H", 0.6667, 0.1667, 0.336], ["H", 0.8333, 0.5, 0.336], ["H", 0.0, 0.8333, 0.336], ["H", 1.0, 0.3333, 0.336], ["Ga", 0.0009, 0.4995, 0.9992], ["Ga", 0.1743, 0.8357, 0.9984], ["Ga", 0.0048, 0.0059, 0.9979], ["Ga", 0.1697, 0.3371, 0.0011], ["Ga", 0.338, 0.6698, 0.9983], ["Ga", 0.3352, 0.1679, 0.9992], ["Ga", 0.5025, 0.5033, 1.0], ["Ga", 0.67, 0.8347, 0.0006], ["Ga", 0.5062, 0.0034, 0.0022], ["Ga", 0.6708, 0.3339, 0.0002], ["Ga", 0.8332, 0.6645, 0.0016], ["Ga", 0.8391, 0.1697, 0.9993], ["N", 0.1697, 0.667, 0.0121], ["N", 0.3367, 0.0033, 0.0135], ["N", 0.1706, 0.1688, 0.0134], ["N", 0.3362, 0.5044, 0.0133], ["N", 0.5021, 0.8331, 0.0139], ["N", 0.5025, 0.3352, 0.0122], ["N", 0.6686, 0.6678, 0.0143], ["N", 0.8371, 0.0018, 0.0127], ["N", 0.6729, 0.1686, 0.0141], ["N", 0.8358, 0.5002, 0.0143], ["N", 0.0048, 0.8363, 0.0109], ["N", 0.0025, 0.3355, 0.0142], ["Ga", 0.1672, 0.6664, 0.0536], ["Ga", 0.3334, 0.0006, 0.0543], ["Ga", 0.1671, 0.1668, 0.0542], ["Ga", 0.3337, 0.5011, 0.0542], ["Ga", 0.4999, 0.8325, 0.0545], ["Ga", 0.5003, 0.3335, 0.0538], ["Ga", 0.6666, 0.6667, 0.0548], ["Ga", 0.8341, 0.0007, 0.0539], ["Ga", 0.6682, 0.1672, 0.0546], ["Ga", 0.8339, 0.4996, 0.0547], ["Ga", 0.0013, 0.8345, 0.0534], ["Ga", 1.0, 0.3337, 0.0545], ["N", 0.0, 0.5, 0.068], ["N", 0.1667, 0.8333, 0.068], ["N", 0.0, 0.0, 0.068], ["N", 0.1667, 0.3333, 0.068], ["N", 0.3333, 0.6667, 0.068], ["N", 0.3333, 0.1667, 0.068], ["N", 0.5, 0.5, 0.068], ["N", 0.6667, 0.8333, 0.068], ["N", 0.5, 0.0, 0.068], ["N", 0.6667, 0.3333, 0.068], ["N", 0.8333, 0.6667, 0.068], ["N", 0.8333, 0.1667, 0.068], ["Ga", 0.0, 0.5, 0.109], ["Ga", 0.1667, 0.8333, 0.109], ["Ga", 0.0, 0.0, 0.109], ["Ga", 0.1667, 0.3333, 0.109], ["Ga", 0.3333, 0.6667, 0.109], ["Ga", 0.3333, 0.1667, 0.109], ["Ga", 0.5, 0.5, 0.109], ["Ga", 0.6667, 0.8333, 0.109], ["Ga", 0.5, 0.0, 0.109], ["Ga", 0.6667, 0.3333, 0.109], ["Ga", 0.8333, 0.6667, 0.109], ["Ga", 0.8333, 0.1667, 0.109], ["N", 0.1667, 0.6667, 0.1225], ["N", 0.3333, 1.0, 0.1225], ["N", 0.1667, 0.1667, 0.1225], ["N", 0.3333, 0.5, 0.1225], ["N", 0.5, 0.8333, 0.1225], ["N", 0.5, 0.3333, 0.1225], ["N", 0.6667, 0.6667, 0.1225], ["N", 0.8333, 1.0, 0.1225], ["N", 0.6667, 0.1667, 0.1225], ["N", 0.8333, 0.5, 0.1225], ["N", 0.0, 0.8333, 0.1225], ["N", 1.0, 0.3333, 0.1225], ["Ga", 0.1667, 0.6667, 0.1635], ["Ga", 0.3333, 1.0, 0.1635], ["Ga", 0.1667, 0.1667, 0.1635], ["Ga", 0.3333, 0.5, 0.1635], ["Ga", 0.5, 0.8333, 0.1635], ["Ga", 0.5, 0.3333, 0.1635], ["Ga", 0.6667, 0.6667, 0.1635], ["Ga", 0.8333, 1.0, 0.1635], ["Ga", 0.6667, 0.1667, 0.1635], ["Ga", 0.8333, 0.5, 0.1635], ["Ga", 0.0, 0.8333, 0.1635], ["Ga", 1.0, 0.3333, 0.1635], ["N", 0.0, 0.5, 0.177], ["N", 0.1667, 0.8333, 0.177], ["N", 0.0, 0.0, 0.177], ["N", 0.1667, 0.3333, 0.177], ["N", 0.3333, 0.6667, 0.177], ["N", 0.3333, 0.1667, 0.177], ["N", 0.5, 0.5, 0.177], ["N", 0.6667, 0.8333, 0.177], ["N", 0.5, 0.0, 0.177], ["N", 0.6667, 0.3333, 0.177], ["N", 0.8333, 0.6667, 0.177], ["N", 0.8333, 0.1667, 0.177], ["Ga", 0.0, 0.5, 0.2181], ["Ga", 0.1667, 0.8333, 0.2181], ["Ga", 0.0, 0.0, 0.2181], ["Ga", 0.1667, 0.3333, 0.2181], ["Ga", 0.3333, 0.6667, 0.2181], ["Ga", 0.3333, 0.1667, 0.2181], ["Ga", 0.5, 0.5, 0.2181], ["Ga", 0.6667, 0.8333, 0.2181], ["Ga", 0.5, 0.0, 0.2181], ["Ga", 0.6667, 0.3333, 0.2181], ["Ga", 0.8333, 0.6667, 0.2181], ["Ga", 0.8333, 0.1667, 0.2181], ["N", 0.1667, 0.6667, 0.2315], ["N", 0.3333, 1.0, 0.2315], ["N", 0.1667, 0.1667, 0.2315], ["N", 0.3333, 0.5, 0.2315], ["N", 0.5, 0.8333, 0.2315], ["N", 0.5, 0.3333, 0.2315], ["N", 0.6667, 0.6667, 0.2315], ["N", 0.8333, 1.0, 0.2315], ["N", 0.6667, 0.1667, 0.2315], ["N", 0.8333, 0.5, 0.2315], ["N", 0.0, 0.8333, 0.2315], ["N", 1.0, 0.3333, 0.2315], ["H", 0.3333, 1.0, 0.2529], ["H", 0.1667, 0.1667, 0.2529], ["H", 0.3333, 0.5, 0.2529], ["H", 0.5, 0.8333, 0.2529], ["H", 0.6667, 0.6667, 0.2529], ["H", 0.6667, 0.1667, 0.2529], ["H", 0.8333, 0.5, 0.2529], ["H", 0.0, 0.8333, 0.2529], ["H", 1.0, 0.3333, 0.2529], ["O", 0.156, 0.8451, 0.6251], ["O", 0.2261, 0.8447, 0.961], ["O", 0.4502, 0.9953, 0.6292], ["Ta", 0.3511, 0.367, 0.6491], ["O", 0.0572, 0.9416, 0.7041], ["Ta", 0.1565, 0.3562, 0.7012], ["O", 0.0646, 0.939, 0.816], ["O", 0.8915, 0.6865, 0.7133], ["O", 0.2712, 0.1944, 0.8021], ["O", 0.8242, 0.4777, 0.914], ["O", 0.7182, 0.2149, 0.7361], ["O", 0.6517, 0.198, 0.6749], ["Ta", 0.6435, 0.7265, 0.8468], ["O", 0.9916, 0.7848, 0.9236], ["O", 0.9772, 0.9977, 0.6245], ["O", 0.036, 0.1889, 0.8374], ["Ta", 0.1325, 0.0497, 0.7801], ["Ta", 0.2683, 0.8211, 0.6509], ["O", 0.3951, 0.8156, 0.6831], ["O", 0.8173, 0.8921, 0.6791], ["O", 0.3268, 0.1606, 0.9601], ["O", 0.2264, 0.1138, 0.7434], ["O", 0.0174, 0.0483, 0.96], ["O", 0.0637, 0.8575, 0.7648], ["O", 0.0026, 0.3119, 0.6735], ["O", 0.2412, 0.7095, 0.7819], ["O", 0.5324, 0.5605, 0.7713], ["O", 0.8331, 0.9627, 0.7381], ["Ta", 0.7114, 0.02, 0.8984], ["O", 0.5395, 0.7557, 0.8208], ["O", 0.3606, 0.1958, 0.6256], ["O", 0.9897, 0.4221, 0.8553], ["O", 0.6046, 0.4177, 0.7269], ["O", 0.2097, 0.735, 0.905], ["Ta", 0.0789, 0.6964, 0.7701], ["O", 0.1979, 0.3169, 0.6255], ["O", 0.3977, 0.0266, 0.9166], ["O", 0.6615, 0.8141, 0.9622], ["O", 0.8246, 0.6967, 0.627], ["O", 0.2048, 0.2133, 0.6862], ["Sm", 0.8661, 0.1639, 0.7594], ["O", 0.8777, 0.0535, 0.9123], ["O", 0.6584, 0.693, 0.7161], ["O", 0.3688, 0.5521, 0.9095], ["O", 0.1859, 0.0149, 0.8947], ["O", 0.949, 0.4576, 0.6287], ["Ta", 0.5266, 0.6767, 0.9395], ["O", 0.5354, 0.5515, 0.8642], ["Ta", 0.3271, 0.152, 0.9218], ["O", 0.2776, 0.4468, 0.8087], ["Ta", 0.3135, 0.7189, 0.7155], ["O", 0.6841, 0.3112, 0.9623], ["O", 0.6621, 0.6568, 0.915], ["O", 0.1539, 0.8064, 0.8519], ["O", 0.8458, 0.4329, 0.6897], ["O", 0.9737, 0.4822, 0.9613], ["O", 0.3554, 0.2816, 0.8563], ["Sm", 0.3968, 0.6416, 0.7879], ["O", 0.8695, 0.1951, 0.9605], ["O", 0.4908, 0.4974, 0.6263], ["O", 0.5395, 0.8622, 0.9158], ["O", 0.3309, 0.4263, 0.7249], ["Ta", 0.1132, 0.8252, 0.8909], ["O", 0.9253, 0.7357, 0.8727], ["O", 0.0066, 0.1039, 0.7791], ["O", 0.5151, 0.9945, 0.9639], ["O", 0.8193, 0.1708, 0.6284], ["O", 0.3143, 0.4769, 0.6726], ["Ta", 0.9013, 0.2473, 0.8395], ["O", 0.3705, 0.6991, 0.958], ["Ta", 0.6253, 0.2657, 0.7124], ["O", 0.8529, 0.2416, 0.8022], ["O", 0.7904, 0.7305, 0.8267], ["Ta", 0.2328, 0.2955, 0.831], ["Ta", 0.814, 0.6333, 0.9264], ["O", 0.0014, 0.3385, 0.9167], ["Ta", 0.3806, 0.8751, 0.9398], ["O", 0.6723, 0.8455, 0.6242], ["Sm", 0.1432, 0.5101, 0.8923], ["Ta", 0.8551, 0.3118, 0.6538], ["Ta", 0.8243, 0.8531, 0.6409], ["Ta", 0.5218, 0.5297, 0.7343], ["O", 0.1076, 0.7014, 0.6748], ["O", 0.2079, 0.2439, 0.9134], ["O", 0.7951, 0.6241, 0.9639], ["Ta", 0.4883, 0.169, 0.6497], ["O", 0.1921, 0.7756, 0.7293], ["O", 0.3031, 0.7056, 0.6276], ["O", 0.1601, 0.5393, 0.7073], ["O", 0.2359, 0.4157, 0.8653], ["O", 0.4689, 0.3042, 0.672], ["O", 0.6478, 0.2939, 0.6271], ["Ta", 0.8311, 0.3346, 0.9397], ["Ta", 0.0416, 0.201, 0.9382], ["O", 0.4702, 0.3228, 0.9081], ["O", 0.0353, 0.2718, 0.73], ["Ta", 0.8511, 0.8445, 0.7147], ["O", 0.4301, 0.7004, 0.7405], ["O", 0.7006, 0.8694, 0.8713], ["Ta", 0.3862, 0.416, 0.8872], ["O", 0.7091, 0.1729, 0.9141], ["O", 0.4417, 0.1296, 0.7167], ["O", 0.31, 0.012, 0.6717], ["O", 0.7519, 0.1191, 0.8615], ["Ta", 0.2418, 0.0823, 0.7047], ["O", 0.1602, 0.3393, 0.9629], ["Ta", 0.9895, 0.5974, 0.7059], ["O", 0.9763, 0.6435, 0.8045], ["O", 0.4892, 0.5262, 0.9618], ["O", 0.9774, 0.5425, 0.7456], ["Ta", 0.9828, 0.7673, 0.8331]]}, "structure_after_r2scan": {"lattice_angstrom": [[9.567, 5.524, 0.0], [-9.567, 5.524, 0.0], [0.0, 0.0, 47.641]], "sites_fractional": [["Ga", 0.9942, 0.4949, 0.5911], ["Ga", 0.161, 0.8318, 0.5878], ["Ga", 0.9998, 0.0016, 0.586], ["Ga", 0.1674, 0.3313, 0.589], ["Ga", 0.3272, 0.6669, 0.5899], ["Ga", 0.3323, 0.1665, 0.5873], ["Ga", 0.4992, 0.5004, 0.5884], ["Ga", 0.662, 0.8332, 0.5866], ["Ga", 0.4941, 0.9969, 0.5893], ["Ga", 0.6626, 0.3301, 0.5886], ["Ga", 0.8308, 0.667, 0.5891], ["Ga", 0.8298, 0.1631, 0.5896], ["N", 0.1581, 0.6612, 0.576], ["N", 0.3301, 0.9984, 0.5749], ["N", 0.1669, 0.1663, 0.5744], ["N", 0.3319, 0.5028, 0.5761], ["N", 0.4943, 0.8321, 0.5756], ["N", 0.4996, 0.3342, 0.5747], ["N", 0.6645, 0.6661, 0.5751], ["N", 0.8307, 0.0007, 0.5744], ["N", 0.6629, 0.1624, 0.5757], ["N", 0.8302, 0.499, 0.5768], ["N", 0.9959, 0.8318, 0.5746], ["N", 0.9989, 0.3311, 0.5767], ["Ga", 0.1652, 0.6653, 0.5349], ["Ga", 0.3332, 0.9999, 0.5342], ["Ga", 0.1671, 0.167, 0.5338], ["Ga", 0.3333, 0.5008, 0.5349], ["Ga", 0.4987, 0.8333, 0.5345], ["Ga", 0.5004, 0.3338, 0.5341], ["Ga", 0.6666, 0.6662, 0.5343], ["Ga", 0.833, 0.0008, 0.5339], ["Ga", 0.6661, 0.1656, 0.5347], ["Ga", 0.8334, 0.5002, 0.5351], ["Ga", 0.9995, 0.8327, 0.534], ["Ga", 1.0, 0.3333, 0.5352], ["N", 0.0, 0.5, 0.521], ["N", 0.1667, 0.8333, 0.521], ["N", 0.0, 0.0, 0.521], ["N", 0.1667, 0.3333, 0.521], ["N", 0.3333, 0.6667, 0.521], ["N", 0.3333, 0.1667, 0.521], ["N", 0.5, 0.5, 0.521], ["N", 0.6667, 0.8333, 0.521], ["N", 0.5, 0.0, 0.521], ["N", 0.6667, 0.3333, 0.521], ["N", 0.8333, 0.6667, 0.521], ["N", 0.8333, 0.1667, 0.521], ["Ga", 0.0, 0.5, 0.4799], ["Ga", 0.1667, 0.8333, 0.4799], ["Ga", 0.0, 0.0, 0.4799], ["Ga", 0.1667, 0.3333, 0.4799], ["Ga", 0.3333, 0.6667, 0.4799], ["Ga", 0.3333, 0.1667, 0.4799], ["Ga", 0.5, 0.5, 0.4799], ["Ga", 0.6667, 0.8333, 0.4799], ["Ga", 0.5, 0.0, 0.4799], ["Ga", 0.6667, 0.3333, 0.4799], ["Ga", 0.8333, 0.6667, 0.4799], ["Ga", 0.8333, 0.1667, 0.4799], ["N", 0.1667, 0.6667, 0.4665], ["N", 0.3333, 1.0, 0.4665], ["N", 0.1667, 0.1667, 0.4665], ["N", 0.3333, 0.5, 0.4665], ["N", 0.5, 0.8333, 0.4665], ["N", 0.5, 0.3333, 0.4665], ["N", 0.6667, 0.6667, 0.4665], ["N", 0.8333, 1.0, 0.4665], ["N", 0.6667, 0.1667, 0.4665], ["N", 0.8333, 0.5, 0.4665], ["N", 0.0, 0.8333, 0.4665], ["N", 1.0, 0.3333, 0.4665], ["Ga", 0.1667, 0.6667, 0.4254], ["Ga", 0.3333, 1.0, 0.4254], ["Ga", 0.1667, 0.1667, 0.4254], ["Ga", 0.3333, 0.5, 0.4254], ["Ga", 0.5, 0.8333, 0.4254], ["Ga", 0.5, 0.3333, 0.4254], ["Ga", 0.6667, 0.6667, 0.4254], ["Ga", 0.8333, 1.0, 0.4254], ["Ga", 0.6667, 0.1667, 0.4254], ["Ga", 0.8333, 0.5, 0.4254], ["Ga", 0.0, 0.8333, 0.4254], ["Ga", 1.0, 0.3333, 0.4254], ["N", 0.0, 0.5, 0.412], ["N", 0.1667, 0.8333, 0.412], ["N", 0.0, 0.0, 0.412], ["N", 0.1667, 0.3333, 0.412], ["N", 0.3333, 0.6667, 0.412], ["N", 0.3333, 0.1667, 0.412], ["N", 0.5, 0.5, 0.412], ["N", 0.6667, 0.8333, 0.412], ["N", 0.5, 0.0, 0.412], ["N", 0.6667, 0.3333, 0.412], ["N", 0.8333, 0.6667, 0.412], ["N", 0.8333, 0.1667, 0.412], ["Ga", 0.0, 0.5, 0.3709], ["Ga", 0.1667, 0.8333, 0.3709], ["Ga", 0.0, 0.0, 0.3709], ["Ga", 0.1667, 0.3333, 0.3709], ["Ga", 0.3333, 0.6667, 0.3709], ["Ga", 0.3333, 0.1667, 0.3709], ["Ga", 0.5, 0.5, 0.3709], ["Ga", 0.6667, 0.8333, 0.3709], ["Ga", 0.5, 0.0, 0.3709], ["Ga", 0.6667, 0.3333, 0.3709], ["Ga", 0.8333, 0.6667, 0.3709], ["Ga", 0.8333, 0.1667, 0.3709], ["N", 0.1667, 0.6667, 0.3574], ["N", 0.3333, 1.0, 0.3574], ["N", 0.1667, 0.1667, 0.3574], ["N", 0.3333, 0.5, 0.3574], ["N", 0.5, 0.8333, 0.3574], ["N", 0.5, 0.3333, 0.3574], ["N", 0.6667, 0.6667, 0.3574], ["N", 0.8333, 1.0, 0.3574], ["N", 0.6667, 0.1667, 0.3574], ["N", 0.8333, 0.5, 0.3574], ["N", 0.0, 0.8333, 0.3574], ["N", 1.0, 0.3333, 0.3574], ["H", 0.3333, 1.0, 0.336], ["H", 0.1667, 0.1667, 0.336], ["H", 0.3333, 0.5, 0.336], ["H", 0.5, 0.8333, 0.336], ["H", 0.6667, 0.6667, 0.336], ["H", 0.6667, 0.1667, 0.336], ["H", 0.8333, 0.5, 0.336], ["H", 0.0, 0.8333, 0.336], ["H", 1.0, 0.3333, 0.336], ["Ga", 0.0012, 0.4987, 0.0001], ["Ga", 0.1738, 0.8332, 0.0001], ["Ga", 0.0033, 0.0041, 0.0002], ["Ga", 0.1688, 0.3357, 0.0018], ["Ga", 0.3389, 0.6685, 0.9985], ["Ga", 0.3335, 0.1662, 0.9983], ["Ga", 0.5037, 0.5032, 1.0], ["Ga", 0.6712, 0.8358, 0.0011], ["Ga", 0.5048, 0.0033, 0.0014], ["Ga", 0.6703, 0.3342, 0.0001], ["Ga", 0.8359, 0.6663, 0.001], ["Ga", 0.8371, 0.1698, 0.0006], ["N", 0.1707, 0.6644, 0.013], ["N", 0.3366, 0.0034, 0.0135], ["N", 0.1716, 0.1686, 0.0138], ["N", 0.3376, 0.5037, 0.0132], ["N", 0.5024, 0.8337, 0.0137], ["N", 0.5014, 0.334, 0.0119], ["N", 0.6707, 0.6679, 0.014], ["N", 0.8359, 0.0023, 0.0138], ["N", 0.6705, 0.1685, 0.0141], ["N", 0.8353, 0.5009, 0.0141], ["N", 0.0056, 0.8357, 0.0121], ["N", 0.0019, 0.3347, 0.0148], ["Ga", 0.1674, 0.6658, 0.054], ["Ga", 0.3337, 0.001, 0.0543], ["Ga", 0.1677, 0.1669, 0.0544], ["Ga", 0.334, 0.5012, 0.0543], ["Ga", 0.4998, 0.8329, 0.0544], ["Ga", 0.4999, 0.3331, 0.0537], ["Ga", 0.6671, 0.6667, 0.0546], ["Ga", 0.8336, 0.0006, 0.0545], ["Ga", 0.6675, 0.167, 0.0546], ["Ga", 0.8336, 0.4998, 0.0545], ["Ga", 0.0011, 0.8339, 0.0539], ["Ga", 1.0, 0.3336, 0.0549], ["N", 0.0, 0.5, 0.068], ["N", 0.1667, 0.8333, 0.068], ["N", 0.0, 0.0, 0.068], ["N", 0.1667, 0.3333, 0.068], ["N", 0.3333, 0.6667, 0.068], ["N", 0.3333, 0.1667, 0.068], ["N", 0.5, 0.5, 0.068], ["N", 0.6667, 0.8333, 0.068], ["N", 0.5, 0.0, 0.068], ["N", 0.6667, 0.3333, 0.068], ["N", 0.8333, 0.6667, 0.068], ["N", 0.8333, 0.1667, 0.068], ["Ga", 0.0, 0.5, 0.109], ["Ga", 0.1667, 0.8333, 0.109], ["Ga", 0.0, 0.0, 0.109], ["Ga", 0.1667, 0.3333, 0.109], ["Ga", 0.3333, 0.6667, 0.109], ["Ga", 0.3333, 0.1667, 0.109], ["Ga", 0.5, 0.5, 0.109], ["Ga", 0.6667, 0.8333, 0.109], ["Ga", 0.5, 0.0, 0.109], ["Ga", 0.6667, 0.3333, 0.109], ["Ga", 0.8333, 0.6667, 0.109], ["Ga", 0.8333, 0.1667, 0.109], ["N", 0.1667, 0.6667, 0.1225], ["N", 0.3333, 1.0, 0.1225], ["N", 0.1667, 0.1667, 0.1225], ["N", 0.3333, 0.5, 0.1225], ["N", 0.5, 0.8333, 0.1225], ["N", 0.5, 0.3333, 0.1225], ["N", 0.6667, 0.6667, 0.1225], ["N", 0.8333, 1.0, 0.1225], ["N", 0.6667, 0.1667, 0.1225], ["N", 0.8333, 0.5, 0.1225], ["N", 0.0, 0.8333, 0.1225], ["N", 1.0, 0.3333, 0.1225], ["Ga", 0.1667, 0.6667, 0.1635], ["Ga", 0.3333, 1.0, 0.1635], ["Ga", 0.1667, 0.1667, 0.1635], ["Ga", 0.3333, 0.5, 0.1635], ["Ga", 0.5, 0.8333, 0.1635], ["Ga", 0.5, 0.3333, 0.1635], ["Ga", 0.6667, 0.6667, 0.1635], ["Ga", 0.8333, 1.0, 0.1635], ["Ga", 0.6667, 0.1667, 0.1635], ["Ga", 0.8333, 0.5, 0.1635], ["Ga", 0.0, 0.8333, 0.1635], ["Ga", 1.0, 0.3333, 0.1635], ["N", 0.0, 0.5, 0.177], ["N", 0.1667, 0.8333, 0.177], ["N", 0.0, 0.0, 0.177], ["N", 0.1667, 0.3333, 0.177], ["N", 0.3333, 0.6667, 0.177], ["N", 0.3333, 0.1667, 0.177], ["N", 0.5, 0.5, 0.177], ["N", 0.6667, 0.8333, 0.177], ["N", 0.5, 0.0, 0.177], ["N", 0.6667, 0.3333, 0.177], ["N", 0.8333, 0.6667, 0.177], ["N", 0.8333, 0.1667, 0.177], ["Ga", 0.0, 0.5, 0.2181], ["Ga", 0.1667, 0.8333, 0.2181], ["Ga", 0.0, 0.0, 0.2181], ["Ga", 0.1667, 0.3333, 0.2181], ["Ga", 0.3333, 0.6667, 0.2181], ["Ga", 0.3333, 0.1667, 0.2181], ["Ga", 0.5, 0.5, 0.2181], ["Ga", 0.6667, 0.8333, 0.2181], ["Ga", 0.5, 0.0, 0.2181], ["Ga", 0.6667, 0.3333, 0.2181], ["Ga", 0.8333, 0.6667, 0.2181], ["Ga", 0.8333, 0.1667, 0.2181], ["N", 0.1667, 0.6667, 0.2315], ["N", 0.3333, 1.0, 0.2315], ["N", 0.1667, 0.1667, 0.2315], ["N", 0.3333, 0.5, 0.2315], ["N", 0.5, 0.8333, 0.2315], ["N", 0.5, 0.3333, 0.2315], ["N", 0.6667, 0.6667, 0.2315], ["N", 0.8333, 1.0, 0.2315], ["N", 0.6667, 0.1667, 0.2315], ["N", 0.8333, 0.5, 0.2315], ["N", 0.0, 0.8333, 0.2315], ["N", 1.0, 0.3333, 0.2315], ["H", 0.3333, 1.0, 0.2529], ["H", 0.1667, 0.1667, 0.2529], ["H", 0.3333, 0.5, 0.2529], ["H", 0.5, 0.8333, 0.2529], ["H", 0.6667, 0.6667, 0.2529], ["H", 0.6667, 0.1667, 0.2529], ["H", 0.8333, 0.5, 0.2529], ["H", 0.0, 0.8333, 0.2529], ["H", 1.0, 0.3333, 0.2529], ["O", 0.1609, 0.8363, 0.6261], ["O", 0.2216, 0.822, 0.9636], ["O", 0.4589, 0.9913, 0.6286], ["Ta", 0.3521, 0.3583, 0.6491], ["O", 0.0818, 0.9382, 0.7038], ["Ta", 0.1651, 0.3413, 0.702], ["O", 0.1311, 0.9544, 0.8156], ["O", 0.9191, 0.6826, 0.7163], ["O", 0.307, 0.2104, 0.7996], ["O", 0.8451, 0.497, 0.9149], ["O", 0.7296, 0.2046, 0.7365], ["O", 0.6615, 0.1958, 0.674], ["Ta", 0.6941, 0.762, 0.8435], ["O", 0.0338, 0.8197, 0.9229], ["O", 0.983, 0.9985, 0.6246], ["O", 0.0676, 0.1923, 0.8395], ["Ta", 0.1688, 0.0568, 0.7792], ["Ta", 0.2794, 0.8143, 0.6506], ["O", 0.4153, 0.812, 0.6807], ["O", 0.8409, 0.8987, 0.6797], ["O", 0.3232, 0.1564, 0.9591], ["O", 0.2503, 0.1206, 0.7412], ["O", 0.0022, 0.0391, 0.9628], ["O", 0.1042, 0.8643, 0.7644], ["O", 0.0099, 0.303, 0.6739], ["O", 0.2766, 0.7239, 0.7834], ["O", 0.5577, 0.5535, 0.7683], ["O", 0.8511, 0.9333, 0.741], ["Ta", 0.7093, 0.0242, 0.899], ["O", 0.5928, 0.7812, 0.8153], ["O", 0.3613, 0.1879, 0.626], ["O", 0.022, 0.4247, 0.855], ["O", 0.6147, 0.4057, 0.7259], ["O", 0.2302, 0.7309, 0.9073], ["Ta", 0.113, 0.7019, 0.7705], ["O", 0.2009, 0.3176, 0.6261], ["O", 0.345, 0.9908, 0.9168], ["O", 0.6699, 0.8214, 0.9627], ["O", 0.8305, 0.6973, 0.6278], ["O", 0.2026, 0.2017, 0.6839], ["Sm", 0.8733, 0.1411, 0.7609], ["O", 0.8627, 0.0424, 0.9156], ["O", 0.6806, 0.6799, 0.7126], ["O", 0.4034, 0.559, 0.9076], ["O", 0.2053, 0.0398, 0.8864], ["O", 0.9581, 0.4567, 0.6298], ["Ta", 0.5449, 0.6831, 0.9391], ["O", 0.5943, 0.582, 0.8593], ["Ta", 0.3097, 0.155, 0.9204], ["O", 0.2961, 0.4505, 0.8093], ["Ta", 0.3315, 0.7036, 0.7117], ["O", 0.6878, 0.3219, 0.9621], ["O", 0.6881, 0.6709, 0.9151], ["O", 0.2028, 0.8204, 0.8535], ["O", 0.8598, 0.4257, 0.6914], ["O", 0.977, 0.4804, 0.9623], ["O", 0.4088, 0.3097, 0.8522], ["Sm", 0.4273, 0.6443, 0.7864], ["O", 0.8591, 0.1948, 0.9619], ["O", 0.4963, 0.4876, 0.6271], ["O", 0.542, 0.8635, 0.9164], ["O", 0.3386, 0.4085, 0.7251], ["Ta", 0.1634, 0.8537, 0.8917], ["O", 0.9708, 0.7443, 0.8733], ["O", 0.0318, 0.0958, 0.7811], ["O", 0.5059, 0.9941, 0.9631], ["O", 0.8243, 0.1677, 0.6286], ["O", 0.3295, 0.4734, 0.674], ["Ta", 0.9302, 0.2486, 0.8403], ["O", 0.378, 0.6926, 0.9582], ["Ta", 0.6372, 0.2546, 0.7125], ["O", 0.8768, 0.2361, 0.8032], ["O", 0.8599, 0.7889, 0.8281], ["Ta", 0.2625, 0.2981, 0.8299], ["Ta", 0.8531, 0.6648, 0.9248], ["O", 0.9965, 0.333, 0.9178], ["Ta", 0.3708, 0.8581, 0.9407], ["O", 0.6764, 0.8455, 0.6252], ["Sm", 0.1649, 0.5057, 0.8941], ["Ta", 0.8672, 0.3086, 0.6543], ["Ta", 0.831, 0.8546, 0.6413], ["Ta", 0.5351, 0.5227, 0.7315], ["O", 0.1312, 0.6928, 0.6767], ["O", 0.1745, 0.2111, 0.9169], ["O", 0.8319, 0.6542, 0.9623], ["Ta", 0.4946, 0.1627, 0.6488], ["O", 0.2241, 0.7651, 0.7297], ["O", 0.3118, 0.6977, 0.6275], ["O", 0.1678, 0.5223, 0.7081], ["O", 0.276, 0.4218, 0.8653], ["O", 0.4574, 0.2791, 0.6744], ["O", 0.6484, 0.2946, 0.6268], ["Ta", 0.8338, 0.3429, 0.9395], ["Ta", 0.0228, 0.1897, 0.9414], ["O", 0.4621, 0.3243, 0.9075], ["O", 0.0453, 0.2536, 0.7306], ["Ta", 0.873, 0.8336, 0.7138], ["O", 0.4508, 0.6843, 0.7361], ["O", 0.7072, 0.8802, 0.8707], ["Ta", 0.4454, 0.4495, 0.8817], ["O", 0.705, 0.1765, 0.9145], ["O", 0.4559, 0.1144, 0.7169], ["O", 0.3242, 0.0017, 0.6712], ["O", 0.7793, 0.1338, 0.863], ["Ta", 0.2637, 0.085, 0.7028], ["O", 0.1536, 0.3334, 0.964], ["Ta", 0.0088, 0.5854, 0.7077], ["O", 0.0124, 0.6536, 0.8055], ["O", 0.5063, 0.5334, 0.9617], ["O", 0.0049, 0.5407, 0.7474], ["Ta", 0.0352, 0.7842, 0.8339]]}, "definitions": "The barrier for holes is the channel's valence edge less the insulator's, and that for electrons is the insulator's conduction edge less the channel's. By our own rule, the glass's valence edge passes over one filled level for every 20 anions, which in oxides usually puts it 0.2 to 0.7 eV under the highest, and with nitrogen can put it further. Its conduction edge passes over up to as many empty levels that are spread over fewer than ten atoms.", "run_times": ["r²SCAN and HSE06 on the channel's crystal in our DFT code (4 atoms): 11 s on 16 vCPUs (Intel Xeon).", "melt, quench and vibrations of the glass with PET-MAD, 6 runs (102 atoms): 1,715 to 2,418 s each on 4 vCPUs (AMD EPYC).", "r²SCAN relaxation of the glass in our DFT code, 6 runs (102 atoms): 250 to 516 s each on 16 vCPUs (AMD EPYC, Intel Xeon).", "levels of the glass in our DFT code, once with HSE06 and twice with dielectric-dependent PBE0, 6 runs (102 atoms): 305 to 469 s each on 16 vCPUs (AMD EPYC, Intel Xeon).", "melt and quench of the insulator on the channel with PET-MAD, 10 runs (279 atoms): 1,454 to 2,737 s each on 16 vCPUs (AMD EPYC).", "r²SCAN relaxation of the stack in our DFT code, 10 runs (369 atoms): 457 to 1,137 s each on 16 vCPUs (Intel Xeon)."]}